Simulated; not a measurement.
{"formula": "TiTaMoCo", "space_group": "P4mm", "property": "magnetocrystalline anisotropy and orbital moments", "method": {"name": "r²SCAN with spin–orbit coupling, in the projected form, by second variation, summed by tetrahedra", "program": "dft", "known_error": "On 20 ferromagnetic metals in our tests, given their measured structures and orders, it had the measured easy direction for 16 and the anisotropy constant within a factor of two for 10, but another order can reverse its sign. r²SCAN has no unique form for spins that can tilt. On 60 random magnets with small cells, in the DFT code but with smearing, older PAW data and coarser k-meshes, the spin–orbit part in its multicollinear form, which we trust less, differed from the projected form's by a median of 21%, and had the other sign for 6. In the projected form, second variation came within 10% of self-consistent runs for 56 of the 58 of those that had both."}, "notes": ["With so heavy an element, second variation can be a third off a self-consistent result.", "The anisotropy is for 0 K, and includes the dipolar energy. We haven't tested the orbital moments against measurements.", "The remaining notes are on the crystal's structure and ground state.", "r²SCAN puts the magnetic metals Cr, Fe and Co too low in energy beside many of their compounds, so one that has been made can seem unstable, most of all where that element is among its competing phases.", "r²SCAN can give a metal moments that are too large, or that the real one lacks, and can choose the wrong order."], "caution": "The crystal's structure or ground state is in some doubt; see the notes after the results.", "values": {"anisotropy_constant_MJ_per_m3": 0.6, "anisotropy_energy_meV_per_magnetic_atom": 0.23, "easy_axis": "c", "direction_is_clear_of_the_k_point_error": true, "orbital_moments_μB": {"spins along c": {"Ti": 0.006, "Ta": 0.015, "Mo": 0.006, "Co": 0.068}, "spins along a": {"Ti": -0.011, "Ta": 0.003, "Mo": -0.002, "Co": 0.063}}}, "structure": {"cell": {"a": 3.143, "c": 6.118}, "sites": [["Ti", "1a", 0, 0, 0], ["Ta", "1a", 0, 0, 0.4925], ["Mo", "1b", 0.5, 0.5, 0.75], ["Co", "1b", 0.5, 0.5, 0.2471]], "relaxed_in": "r²SCAN", "starting_structure": "a calculated one from the Alexandria database"}, "ground_state": {"method": "r²SCAN", "program": "dft", "energy_above_hull_meV_per_atom": 112, "magnetic_order": "antiferromagnetic", "kind_of_order_is_decided_in_this_method": false}, "notes_on_the_results": {"notes": ["In the calculated order, spins are parallel out to 4.45 Å, and opposed in all of the Co–Co pairs at 6.12 Å and in none at 6.29 Å. The real crystal's pattern can be another.", "Spin–orbit coupling is added to the collinear state by second variation. In r²SCAN the spin moments within atomic spheres are Ti ±0.19, Ta ±0.09, Mo ±0.07, Co ±1.33 μB.", "The easy axis is c. Spins at right angles to it, along a, cost 0.228 meV per magnetic atom more, so K = 0.60 MJ/m³, to within about 0.06 from the k-points and how they are summed.", "In meV per magnetic atom, the energy along a less that along c is made of +0.216 from spin–orbit coupling in second variation with smearing, +0.021 from removing the smearing and −0.009 from the dipolar fields between the atoms (without a sample's shape). Half the change in each element's spin–orbit energy is Ti +0.015, Ta +0.224, Mo +0.034, Co −0.034. That splits what two elements cause together equally between them, and would add up to the first part if second order were exact.", "Orbital moments are means over a site's atoms, projected on orthogonalised (Löwdin) atomic orbitals, in second variation, and positive where parallel to the atom's spin.", "The dipolar part is summed over the spin density of the run without spin–orbit coupling. It leaves out each atom's field on itself, taking an atom to be all the points that lie nearest to it. With touching spheres as the atoms, it would be −0.008 meV per magnetic atom, in place of −0.009.", "In its projected form, r²SCAN sees the spin density only along the direction that is being tested, so a tilt of the spins away from that direction has no exchange field.", "The finest k-mesh has 7,776 points. The directions' energies are summed on it by tetrahedra, which have no smearing but converge more slowly with the k-mesh. The density, the spin and orbital moments and the elements' shares have a Gaussian smearing of 0.1 eV. The PAW data and the cutoff, of 561 eV, are the defaults of the DFT code.", "The remaining notes are on the crystal's structure and ground state.", "The magnetic order is undecided, since the lowest states are too close to rank with confidence."]}, "run_times": {"this_property": ["r²SCAN single point (8 atoms, 288 k-points, spin-polarised): 26 s on 4 vCPUs (Intel Xeon).", "NumPy and SciPy, dipolar sum over the spin density: 3 s on 4 vCPUs (Intel Xeon).", "r²SCAN single point with force-theorem magnetic anisotropy, continued from the converged state, 2 runs (8 atoms, 288 k-points, spin-polarised): 5.0 min (2,304-point k-mesh for the non-self-consistent bands) and 10 min (7,776-point k-mesh for the non-self-consistent bands) on 4 vCPUs (Intel Xeon).", "Together these used 63 vCPU-minutes."]}}